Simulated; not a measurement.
{"formula": "K2SrSnCl6", "space_group": "R3", "property": "Bader charges", "method": {"name": "r²SCAN+rVV10, with Bader's analysis of the density", "program": "our DFT code", "known_error": "In our tests on over 100 crystals, our DFT code's and VASP's mean charges of an element differed by 0.01 e in the median, and by about 0.3 e at most, in perchlorates, where our DFT code's match a calculation with all the electrons."}, "notes": ["A Bader charge is not an oxidation state: in a salt it's usually smaller, and in an alloy it also counts how the atoms share the space.", "Our own script averages the atoms' charges, and gives any maximum of the density on a bond between two like atoms of a non-metal or metalloid to those atoms.", "The values leave out spin–orbit coupling.", "The remaining notes are on the crystal's structure and ground state.", "The gap of a halide in r²SCAN+rVV10 is typically 25 to 35% too narrow, by our tests."], "values": {"mean_charges_e": {"K": 0.87, "Sr": 1.62, "Sn": 1.37, "Cl": -0.79}, "mean_basin_volumes_Å3": {"K": 21.7, "Sr": 18.9, "Sn": 22.7, "Cl": 36.9}}, "structure": {"cell": {"a": 7.648, "c": 18.825}, "sites": [["K", "3a", 0, 0, 0], ["K", "3a", 0, 0, 0.5005], ["Sr", "3a", 0, 0, 0.2193], ["Sn", "3a", 0, 0, 0.7185], ["Cl", "9b", 0.0636, 0.3575, 0.7888], ["Cl", "9b", 0.0702, 0.7105, 0.2916]], "relaxed_in": "r²SCAN+rVV10", "starting_structure": "a calculated one from the Alexandria database"}, "ground_state": {"method": "r²SCAN+rVV10", "program": "our DFT code", "energy_above_hull_meV_per_atom": 58, "magnetic_order": "none"}, "notes_on_the_results": {"notes": ["The basins leave out 4% of the cell, where the density is under 0.001 electrons per bohr³."]}, "run_times": {"this_property": ["Our DFT code, r²SCAN+rVV10 single point with Bader charges (10 atoms, 5×5×5 k-mesh): 28 s on 4 vCPUs (AMD EPYC)."]}}